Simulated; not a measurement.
{"formula": "C7H4FeN3O2S2", "space_group": "P-1", "property": "effective masses", "method": {"name": "r²SCAN+rVV10 without spin–orbit coupling or phonons, as the bare bands' conductivity masses, averaged over each edge's carriers at 300 K", "program": "The DFT code and BoltzTraP2 26.3.1"}, "notes": ["A carrier's mass is the harmonic mean over directions.", "The distance to the next band is the least at one k-point, among the states within 0.1 eV of the edge.", "The moments are held in their order, which a real crystal may have lost at 300 K. Another order, even of nearly the same energy, can halve or double a heavy mass.", "Values are capped at 50 mₑ. A heavier mass is only rough, and the interpolation's noise can make it far too light.", "Coordinates of k are in the reciprocal axes of the conventional cell.", "The remaining notes are on the crystal's structure and ground state.", "Without a U, the gap in r²SCAN+rVV10 of a compound with moments on an open d shell can be several times too narrow.", "r²SCAN+rVV10 can choose the wrong magnetic order, or give one to a crystal that really has none."], "caution": "Some of these results are doubtful; see the notes after them.", "structure": {"cell": {"a": 7.222, "b": 8.249, "c": 9.064, "alpha": 69.96, "beta": 69.12, "gamma": 77.76}, "sites": [["Fe", "2i", 0.1448, 0.2604, 0.0123], ["C", "2i", 0.0672, 0.5777, 0.7186], ["C", "2i", 0.1425, 0.8527, 0.635], ["C", "2i", 0.1445, 0.0203, 0.6377], ["C", "2i", 0.2542, 0.8052, 0.4903], ["C", "2i", 0.255, 0.1349, 0.4977], ["C", "2i", 0.3645, 0.0865, 0.3549], ["C", "2i", 0.3655, 0.9201, 0.3501], ["O", "2i", 0.3039, 0.922, 0.9967], ["O", "2i", 0.4722, 0.4588, 0.8517], ["N", "2i", 0.0379, 0.7214, 0.7621], ["N", "2i", 0.2073, 0.0506, 0.0177], ["N", "2i", 0.3345, 0.3822, 0.9329], ["H", "2i", 0.0615, 0.061, 0.7467], ["H", "2i", 0.257, 0.2649, 0.5], ["H", "2i", 0.4507, 0.1788, 0.2479], ["H", "2i", 0.4502, 0.88, 0.2409], ["S", "2i", 0.0354, 0.6148, 0.1658], ["S", "2i", 0.2236, 0.5931, 0.5198]], "relaxed_in": "r²SCAN+rVV10", "starting_structure": "a measured one from the Crystallography Open Database"}, "values": {"electron_mass_mₑ": 45, "electron_masses_by_direction_mₑ": {"at 7° from [01−1]": 21, "at 13° from [1−1−1]": "over 50", "at 22° from a": "over 50"}, "electron_density_of_states_mass_mₑ": 17, "effective_density_of_conduction_states_at_300_K_per_cm3": 1.7e+21, "conduction_bottom_at": "zone-boundary point k = (0, 0, 0.5)", "distance_to_the_next_conduction_band_of_its_spin_eV": 0.4, "hole_mass_mₑ": 23, "hole_masses_by_direction_mₑ": {"at 11° from c": 15, "at 13° from [1−10]": 23, "at 26° from [110]": 45}, "hole_density_of_states_mass_mₑ": 16, "effective_density_of_valence_states_at_300_K_per_cm3": 1.6e+21, "valence_top_at": "near k = (0.17, 0.5, 0.25)", "distance_to_the_next_valence_band_of_its_spin_eV": 0.01}, "ground_state": {"method": "r²SCAN+rVV10", "program": "dft", "energy_above_hull_meV_per_atom": 427, "magnetic_order": "antiferromagnetic"}, "notes_on_the_results": {"notes": ["Electrons, whose edge lies at the zone-boundary point k = (0, 0, 0.5): 20.9 mₑ at 7° from [01−1], 68 at 13° from [1−1−1] and 210 at 22° from a, with a harmonic mean of 44.6. Their density-of-states mass, with all bands and valleys, is 16.6 mₑ. At the edge's own wavevector, the next band of its spin lies 0.44 eV higher. Among the states within 0.1 eV of the edge, that vertical distance falls to about 0.40 eV.", "HSE06 puts the conduction bottom at zone-boundary point k = (0.5, 0, 0.5), so the electrons' masses may differ from these.", "The gap of these bands, 1.95 eV, is well under HSE06's, 3.26, but HSE06 can overstate the gaps of such compounds, so either may be the nearer."], "on_the_method": {"known_error": "We have no test on magnets or on crystals of molecules or on bands as narrow as its electrons' and holes', whose masses depend strongly on the functional, and whose real carriers often hop as small polarons."}}, "run_times": {"this_property": ["r²SCAN+rVV10 single point with band energies, 5 runs (38 atoms, 96 k-points, spin-polarised): from 52 s (bands at 2 k-points) to 3.5 min (bands at 320 k-points) on 16 vCPUs (AMD EPYC), summing to 12 min.", "BoltzTraP2, band interpolation and Boltzmann transport (38 atoms, 14 bands, 343 irreducible k-points): 5 s on 4 vCPUs (Intel Xeon).", "Together these used 3.1 vCPU-hours."]}}